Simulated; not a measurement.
{"formula": "C16H20INO2", "space_group": "P-1", "property": "band gap", "method": {"name": "HSE06, without phonons or spin–orbit coupling, but for the values that name the coupling", "program": "dft", "known_error": ""}, "notes": ["The change that spin–orbit coupling makes to the gap is from HSE06 made self-consistent with it."], "structure": {"cell": {"a": 6.835, "b": 10.121, "c": 11.391, "alpha": 101.73, "beta": 95.88, "gamma": 93.2}, "sites": [["C", "2i", 0.0858, 0.3326, 0.4487], ["C", "2i", 0.1413, 0.3236, 0.5779], ["C", "2i", 0.1607, 0.1519, 0.693], ["C", "2i", 0.1977, 0.2474, 0.8019], ["C", "2i", 0.1527, 0.0132, 0.6936], ["C", "2i", 0.2272, 0.2024, 0.9091], ["C", "2i", 0.1829, 0.9702, 0.8006], ["C", "2i", 0.2228, 0.0641, 0.9113], ["C", "2i", 0.2577, 0.0259, 0.0261], ["C", "2i", 0.2625, 0.8982, 0.0453], ["C", "2i", 0.294, 0.869, 0.1637], ["C", "2i", 0.3097, 0.9684, 0.2706], ["C", "2i", 0.2906, 0.6272, 0.0682], ["C", "2i", 0.3304, 0.935, 0.382], ["C", "2i", 0.329, 0.7039, 0.2849], ["C", "2i", 0.342, 0.7998, 0.3901], ["H", "2i", 0.0426, 0.3774, 0.6377], ["H", "2i", 0.0712, 0.6945, 0.5802], ["H", "2i", 0.091, 0.6103, 0.7846], ["H", "2i", 0.1199, 0.4363, 0.4392], ["H", "2i", 0.1348, 0.3772, 0.215], ["H", "2i", 0.2027, 0.355, 0.8037], ["H", "2i", 0.1181, 0.9415, 0.6082], ["H", "2i", 0.1428, 0.6169, 0.0194], ["H", "2i", 0.1726, 0.2674, 0.3893], ["H", "2i", 0.2543, 0.2755, 0.9943], ["H", "2i", 0.1775, 0.8625, 0.7983], ["H", "2i", 0.2852, 0.1113, 0.1025], ["H", "2i", 0.2921, 0.3667, 0.6107], ["H", "2i", 0.2399, 0.8134, 0.9688], ["H", "2i", 0.3039, 0.0733, 0.2643], ["H", "2i", 0.334, 0.014, 0.4623], ["H", "2i", 0.3213, 0.5344, 0.0981], ["H", "2i", 0.3394, 0.5971, 0.2833], ["H", "2i", 0.361, 0.7685, 0.4759], ["H", "2i", 0.3974, 0.6494, 0.0086], ["O", "2i", 0.0222, 0.4124, 0.1761], ["O", "2i", 0.1276, 0.1826, 0.5833], ["N", "2i", 0.3051, 0.7373, 0.1755], ["I", "2i", 0.4665, 0.6511, 0.7371]], "relaxed_in": "r²SCAN+rVV10", "starting_structure": "a measured one from the Crystallography Open Database"}, "values": {"band_gap_eV": 2.42, "gap_type": "direct", "valence_top_at": "Γ", "conduction_bottom_at": "Γ", "least_direct_gap_eV": 2.42, "band_gap_with_spin_orbit_eV": 2.42, "least_direct_gap_with_spin_orbit_eV": 2.42}, "ground_state": {"method": "r²SCAN+rVV10", "program": "dft", "energy_above_hull_meV_per_atom": 164, "band_gap_eV": 1.85, "band_gap_with_spin_orbit_eV": 1.84, "magnetic_order": "none"}, "run_times": {"this_property": ["HSE06 single point with band energies (80 atoms, 12 k-points, bands at 4 k-points): 57 s on 32 vCPUs (Intel Xeon).", "HSE06 single point (80 atoms, 6 k-points): 14 s on 16 vCPUs (AMD EPYC).", "HSE06+SOC single point (80 atoms, 6 k-points): 2.0 min on 32 vCPUs (Intel Xeon).", "Together these used 99 vCPU-minutes."]}}